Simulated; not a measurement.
{"formula": "HfMn2", "space_group": "R-3m", "property": "electric field gradients and quadrupole couplings", "method": {"name": "r²SCAN", "program": "dft", "known_error": "In our tests on 74 crystals, none a known magnet or with a U, 83 quadrupole couplings lay typically 10% from the measured ones, but small ones can be far off, and in four salts with nearly degenerate d orbitals Fe's Mössbauer splittings were mostly 1.6 to 3 times too large."}, "notes": ["The gradients are for atoms at rest. Vzz is the tensor's principal value of largest size. A coupling is the size of eQVzz/h, for the isotope's tabulated quadrupole moment Q (Stone, IAEA, INDC(NDS)-0833, 2021). A site's number counts its element's sites in the structure's order.", "Spin–orbit coupling is left out, which can move the gradients at and beside Hf. In our tests it moved some heavy elements' by next to nothing, and Bi's in Bi₂Se₃ by over half.", "The gradients are those of the magnetic state, whose order, uneven filling of the orbitals or slight distortion can give a site a gradient or an asymmetry that the structure's symmetry forbids. Where it makes a site's atoms differ, the largest is given. An NQR line leaves out the hyperfine field of that order, which would split it.", "The remaining notes are on the crystal's structure and ground state.", "r²SCAN can give a metal moments that are too large, or that the real one lacks, and can choose the wrong order."], "caution": "Some of these results are doubtful; see the notes after them.", "structure": {"cell": {"a": 5.185, "c": 12.025}, "sites": [["Hf", "6c", 0, 0, 0.3744], ["Mn", "3a", 0, 0, 0], ["Mn", "9d", 0.5, 0, 0.5]], "relaxed_in": "r²SCAN", "starting_structure": "a calculated one from the Open Quantum Materials Database"}, "values": {"sites": {"Hf": {"Vzz_1e21_V_per_m2": -6.29, "asymmetry": 0.0, "isotope": "177Hf", "quadrupole_coupling_size_MHz": 513, "highest_NQR_line_MHz": 110}, "Mn1": {"Vzz_1e21_V_per_m2": -1.57, "asymmetry": 0.0, "Vzz_axis": "along c", "isotope": "55Mn", "quadrupole_coupling_size_MHz": 12.5, "highest_NQR_line_MHz": 3.76}, "Mn2": {"Vzz_1e21_V_per_m2": -2.71, "asymmetry": 0.41, "Vzz_axis": "at 72° to its shortest bond (to Mn)", "isotope": "55Mn", "quadrupole_coupling_size_MHz": 21.6, "highest_NQR_line_MHz": 6.29}}}, "ground_state": {"method": "r²SCAN", "program": "dft", "energy_above_hull_meV_per_atom": 40, "magnetic_order": "ferrimagnetic"}, "notes_on_the_results": {"notes": ["By Löwdin's projections, Mn1's d orbitals hold 5.70 electrons, and dxy + dx²−y² − (dxz + dyz)/2 − dz² is +0.01, with z along the axis of Vzz; Mn2's d orbitals hold 5.75 electrons, and dxy + dx²−y² − (dxz + dyz)/2 − dz² is −0.09, with z along the axis of Vzz. These counts move charge from anions to cations, so they compare only between sites with like neighbours, and to about 0.03 electron. A positive imbalance makes Vzz more positive, but uneven p orbitals, which aren't counted, often outweigh it.", "At Hf, a coarser mesh of k-points may change the gradient by up to a quarter, or by 0.04 × 10²¹ V/m² where it is small.", "The remaining notes are on the crystal's structure and ground state.", "The crystal's relaxation began in space group Fd-3m with 6 atoms in the primitive cell, and didn't keep that symmetry.", "The crystal lies 40 meV per atom above another structure of this formula, a measured one (COD 1523075) in space group P6_3/mmc."]}, "run_times": {"this_property": ["r²SCAN single point with electric field gradients, 2 runs (6 atoms, spin-polarised): 69 s (13×13×13 k-mesh) and 1.7 min (16×16×16 k-mesh) on 16 vCPUs (Intel Xeon).", "r²SCAN single point (6 atoms, 1,024 k-points, spin-polarised): 2.1 min on 4 vCPUs (Intel Xeon).", "Together these used 54 vCPU-minutes."]}}